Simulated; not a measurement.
{"formula": "C5H13ClN2O", "space_group": "P2_1", "property": "Bader charges", "method": {"name": "r²SCAN+rVV10, with Bader's analysis of the density", "program": "our DFT code", "known_error": "In our tests on over 100 crystals, our DFT code's and VASP's mean charges of an element differed by 0.01 e in the median, and by about 0.3 e at most, in perchlorates, where our DFT code's match a calculation with all the electrons."}, "notes": ["Sites are numbered by element in the order of the structure's list, and are given only where an element's atoms differ by 0.05 e or more.", "A Bader charge is not an oxidation state: in a salt it's usually smaller, and in an alloy it also counts how the atoms share the space.", "Our own script averages the atoms' charges, and gives any maximum of the density on a bond between two like atoms of a non-metal or metalloid to those atoms.", "The remaining notes are on the crystal's structure and ground state.", "In a crystal of molecules, the gap in r²SCAN+rVV10 was typically 35 to 45% narrower than by G₀W₀ in our tests."], "structure": {"cell": {"a": 5.277, "b": 7.37, "c": 9.489, "beta": 92.59}, "sites": [["C", "2a", 0.0511, 0, 0.42], ["C", "2a", 0.1633, 0.8396, 0.3428], ["C", "2a", 0.1948, 0.8847, 0.186], ["C", "2a", 0.3933, 0.0293, 0.1623], ["C", "2a", 0.4085, 0.7745, 0.4176], ["H", "2a", -0.0095, 0.9556, 0.5229], ["H", "2a", 0.0108, 0.9265, 0.1401], ["H", "2a", 0.0237, 0.7295, 0.3416], ["H", "2a", 0.112, 0.5568, 0.6397], ["H", "2a", 0.1416, 0.6167, 0.1241], ["H", "2a", 0.1377, 0.2359, 0.1964], ["H", "2a", 0.1906, 0.1076, 0.4385], ["H", "2a", 0.2646, 0.7488, 0.0009], ["H", "2a", 0.3759, 0.7505, 0.5289], ["H", "2a", 0.4524, 0.6782, 0.1351], ["H", "2a", 0.4528, 0.3001, 0.176], ["H", "2a", 0.4426, 0.3768, 0.5876], ["H", "2a", 0.4805, 0.6486, 0.3734], ["O", "2a", 0.3896, 0.4862, 0.8682], ["N", "2a", 0.2706, 0.72, 0.1074], ["N", "2a", 0.3197, 0.2005, 0.1805], ["Cl", "2a", 0.1922, 0.9642, 0.8277]], "relaxed_in": "r²SCAN+rVV10", "starting_structure": "a measured one from the Crystallography Open Database"}, "values": {"mean_charges_e": {"C": 0.37, "H": 0.2, "O": -1.26, "N": -1.23, "Cl": -0.77}, "charges_of_unlike_sites_e": {"C1": -0.03, "C2": 0.06, "C3": 0.28, "C4": 1.57, "C5": -0.04, "H1": 0.03, "H2": 0.12, "H3": 0.04, "H4": 0.02, "H5": 0.49, "H6": 0.47, "H7": 0.01, "H8": 0.48, "H9": 0.02, "H10": 0.48, "H11": 0.47, "H12": 0.02, "H13": 0.01, "N1": -1.13, "N2": -1.33}, "mean_basin_volumes_Å3": {"C": 7.5, "H": 5.0, "O": 17.5, "N": 14.7, "Cl": 33.4}}, "ground_state": {"method": "r²SCAN+rVV10", "program": "our DFT code", "energy_above_hull_meV_per_atom": 75, "magnetic_order": "none"}, "notes_on_the_results": {"notes": ["The remaining notes are on the crystal's structure and ground state.", "Its volume ends 6% smaller than in the measured structure from which it began. The calculation leaves out thermal and zero-point expansion."]}, "run_times": {"this_property": ["Our DFT code, r²SCAN+rVV10 single point with Bader charges (44 atoms, 108 k-points): 18 s on 16 vCPUs (AMD EPYC)."]}}